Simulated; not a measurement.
{"step": "CH3N(CH3)CH2C(CH2)O* + O* → CH3N(CH3)CHC(CH2)O* + OH*", "face": "Cu(111)", "about": "Part of a network of reactions for the thermal atomic layer deposition of Cu on itself. The slab was cut from the crystal at rev-vdW-DF2's lattice (a = 3.608 Å), and is 6.2 Å thick, with its lowest 50% of atoms held. In rev-vdW-DF2's tests of this slab with Cl, CO and an adatom, a finer k-mesh than the energies' moved an energy of adsorption by up to 0.02 eV (1.4%), a wider cell (where the site was the same) by 0.03 eV (2.2%), and more held layers by 0.04 eV (3.0%), where the percentages are of those energies' mean size.", "method": "Plane-wave PAW DFT in our DFT code. rev-vdW-DF2 made the structures and vibrations, from starts that learned potentials proposed, and r²SCAN+rVV10, optB88-vdW and RPBE are single points on those structures. optB88-vdW is close kin to rev-vdW-DF2, so their agreement shows little, and RPBE has no dispersion, so it binds large fragments too weakly. A star marks what is adsorbed. Each fragment is alone in its cell on a clean face, where a film that grows is crowded and rough. Energies are electronic, with no zero-point energy unless they say so. The slab is Cu64, with its lowest 32 atoms held, in a cell of 0.90 nm² by 22.5 Å, with a dipole correction. Its k-mesh is 2×2 shifted for structures and 4×4 shifted for energies, which are extrapolated from a Gaussian smearing of 0.2 eV. Each energy had a search for lower electronic states. rev-vdW-DF2's also tested for a magnet, and the other methods have spin only where it found one. Wavenumbers are with the slab held still, so by the reduced mass the stretch of a bond to one of its atoms is too low, by up to about half where that atom is much the lighter. Reactants and products are each at their lowest found, and apart, from runs that aren't among those timed here. Atoms count as bonded within 1.22 times the sum of their covalent radii plus 0.1 Å, and hollows of different stacking aren't told apart.", "search": "The learned potential PET-MAD began 18 scans and 40 guesses with the bonds half made, and refined the lowest, which it also tried at 24 other places. Another learned potential climbed from 32 copies of the lowest tops. DFT tried 3 of the lowest paths, and a lower one may exist. Moves between sites and conformers are taken to be faster than the step. One calculator jumped between all these structures, which is the likely cause of any warning on its trajectory's energy.", "known_errors": ["Against 15 barriers of small molecules on Ru, Rh, Ir and NiAl, derived from measurements (three are those of functionals that match molecular beams, one of them RPBE), the mean absolute error was 0.41 eV (46% of the mean size) in rev-vdW-DF2, 0.50 (55%) in r²SCAN+rVV10, 0.35 (39%) in optB88-vdW and 0.16 (18%) in RPBE. On average rev-vdW-DF2 put the 7 from the gas 0.56 eV (77%) too low, the 5 splittings on the surface 0.29 eV (31%) too low and the 3 recombinations 0.28 eV (22%) too high. In rev-vdW-DF2, 29 differences between them of over 0.2 eV (0.87 on average) were 58% off, and 86% had the right sign. So rev-vdW-DF2 missed our pass mark (0.2 eV and 25%, with differences under 50% off and 85% right in sign). RPBE met it. Trends between faces are barely tested. No measured case had a halogen, a precursor or a large ligand, or was on Mo or a silicide.", "A random 162 steps were searched again on PET-MAD alone, about three times as hard and from another seed. In rev-vdW-DF2 its top was over 0.1 eV lower (about 14% of a typical barrier) in 24, and that much higher in 11. Only 10 of the lower ones were converged saddles that lead to the products, and those were at most 0.5 eV lower.", "As a test of the program alone, VASP made r²SCAN+rVV10 single points on the same structures for 1099 steps of smaller fragments without spin. Its barriers differed from our DFT code's by a mean 0.004 eV (0.6% of their mean size), and by at most 0.03."], "outcome": "The top is a saddle that was converged on DFT's forces, with a negative curvature along its mode. DFT relaxations from its two sides gave the structures before and after it. Those could stop at 0.05 eV/Å, so either may be a shelf and no true minimum.", "top_above_the_reactants_eV": {"rev-vdW-DF2": 0.73, "r²SCAN+rVV10": 0.88, "optB88-vdW": 0.74, "RPBE": 0.61, "range": "0.27 eV, 36% of their mean size (0.15 eV without RPBE)"}, "reaction_energy_eV": {"rev-vdW-DF2": -0.16, "r²SCAN+rVV10": -0.05, "optB88-vdW": -0.13, "RPBE": -0.29, "range": "0.24 eV, 152% of their mean size (0.11 eV without RPBE)", "signs": "agree"}, "rates": {"about": "By transition-state theory, at kT/h over the highest in free energy of the top and the two sides, with no tunnelling, diffusion or count of equivalent paths. Where two fragments meet, a constant is per site, and is to be multiplied by both coverages. The adsorbate's atoms vibrate harmonically on a rigid slab, with imaginary modes and those under 50 cm⁻¹ raised to that, which understates the entropy of what is loosely bound.", "°C": [200, 300, 400], "forward": {"rev-vdW-DF2_zero_point_change_to_the_top_eV": -0.18, "rev-vdW-DF2_prefactor_over_the_top_at_300_°C_per_s": "1.2e+13", "log10_rate_constant_per_s": {"rev-vdW-DF2": [7.2, 8.3, 9.0], "r²SCAN+rVV10": [5.6, 7.0, 7.9], "optB88-vdW": [7.0, 8.1, 8.9], "RPBE": [8.4, 9.3, 9.9], "range": [2.8, 2.3, 2.0], "range_without_RPBE": [1.6, 1.3, 1.1]}}, "backward": {"rev-vdW-DF2_zero_point_change_to_the_top_eV": -0.1, "rev-vdW-DF2_prefactor_over_the_top_at_300_°C_per_s": "1.4e+12", "log10_rate_constant_per_s": {"rev-vdW-DF2": [3.8, 5.2, 6.3], "r²SCAN+rVV10": [3.4, 4.9, 6.0], "optB88-vdW": [3.9, 5.3, 6.3], "RPBE": [3.6, 5.1, 6.1], "range": [0.5, 0.4, 0.3], "range_without_RPBE": [0.5, 0.4, 0.3]}}}, "in_rev-vdW-DF2": {"apart": {"CH3N(CH3)CH2C(CH2)O*": "C to 1 Cu (×2); O to 1 Cu; N to 1 Cu", "O*": "O to 3 Cu", "CH3N(CH3)CHC(CH2)O*": "C to 1 Cu (×2); O to 1 Cu", "OH*": "O to 3 Cu"}, "along_the_path": {"before": {"eV_against_the_top_on_the_structures_mesh": -0.73, "parting_C6–H8_Å": 1.1, "forming_H8–O18_Å": 2.23, "bonded": "C to 1 Cu; O to 2 Cu; O to 3 Cu"}, "top": {"eV_against_the_top_on_the_structures_mesh": 0.0, "parting_C6–H8_Å": 1.43, "forming_H8–O18_Å": 1.19, "bonded": "C to 1 Cu; O to 2 Cu; O to 3 Cu"}, "after": {"eV_against_the_top_on_the_structures_mesh": -0.78, "parting_C6–H8_Å": 3.93, "forming_H8–O18_Å": 0.97, "bonded": "C to 1 Cu (×2); O to 1 Cu; O to 2 Cu"}}, "at_the_top": {"bonds_to_the_slab_Å": {"C1–Cu(s)": [2.14], "O5–Cu(s)": [2.06, 2.16], "O18–Cu(s)": [1.95, 1.98, 2.02]}, "own_bonds_Å": {"C1–C4": 1.44, "C4–O5": 1.33, "C4–C6": 1.44, "C6–N9": 1.43, "N9–C10": 1.47, "N9–C14": 1.46, "H8–O18": 1.19}, "bader_charge_e": -1.34, "bader_charges_e": {"C1": -0.2, "C4": 0.61, "O5": -1.11, "C6": 0.17, "N9": -0.97, "C10": 0.31, "C14": 0.32, "O18": -1.05}, "work_function_eV": {"clean": 5.02, "with_it": 4.27}, "d_band_centre_of_the_bonded_atoms_when_clean_eV": -2.44, "largest_move_of_a_slab_atom_Å": 0.18, "wavenumbers_cm-1": "1253i 57 68 95 118 128 198 216 239 261 275 299 321 329 365 373 408 464 542 595 634 706 827 866 885 920 989 1022 1053 1078 1127 1152 1194 1222 1262 1269 1294 1373 1384 1407 1425 1431 1439 1446 1456 2847 2861 2902 2966 2974 2977 3021 3060 3064", "structure_Å": "C1 0.00 0.00 2.10; H2 0.76 -0.61 2.60; H3 0.17 1.08 2.22; C4 -1.37 -0.41 2.25; O5 -2.32 0.33 1.70; C6 -1.70 -1.67 2.88; H7 -1.13 -1.89 3.80; H8 -0.97 -2.61 2.08; N9 -3.05 -2.14 2.85; C10 -4.05 -1.28 3.49; H11 -3.98 -0.26 3.10; H12 -3.91 -1.26 4.59; H13 -5.06 -1.67 3.27; C14 -3.15 -3.51 3.35; H15 -2.46 -4.16 2.80; H16 -2.91 -3.56 4.43; H17 -4.18 -3.88 3.20; O18 -0.52 -3.35 1.27; Cu(s) -0.33 -0.54 0.05; Cu(s) -3.11 -0.55 0.02; Cu(s) -1.79 1.67 0.09; Cu(s) -0.52 -5.00 0.10; Cu(s) -1.85 -2.76 -0.08; Cu(s) 0.88 -2.74 0.06"}}, "run_times": ["a search for a fragment's poses with the learned potential PET-MAD (81 atoms): 774 s on 16 vCPUs (Intel Xeon).", "a search for a step's saddles with the learned potential PET-MAD (82 atoms): 1,169 s on 16 vCPUs (AMD EPYC).", "rev-vdW-DF2 search for a saddle and its ends in our DFT code, with the learned potential PET-MAD choosing the steps (82 atoms): 1,077 s on 16 vCPUs (Intel Xeon).", "rev-vdW-DF2 relaxation of a slab in our DFT code (64 atoms): 33 s on 16 vCPUs (AMD EPYC).", "rev-vdW-DF2 single point on a slab in our DFT code, with a search for lower electronic states, 3 runs (64 to 82 atoms): 61 to 399 s each on 16 vCPUs (AMD EPYC, Intel Xeon).", "r²SCAN+rVV10 single point on a slab in our DFT code, with a search for lower electronic states, 2 runs (64 to 82 atoms): 156 to 1,254 s each on 16 vCPUs (AMD EPYC, Intel Xeon).", "optB88-vdW single point on a slab in our DFT code, with a search for lower electronic states, 2 runs (64 to 82 atoms): 51 to 221 s each on 16 vCPUs (AMD EPYC, Intel Xeon).", "RPBE single point on a slab in our DFT code, with a search for lower electronic states, 2 runs (64 to 82 atoms): 42 to 65 s each on 16 vCPUs (AMD EPYC).", "searches for saddles and their ends with a learned potential, and not DFT (82 atoms): 17 s on one shared H100.", "rev-vdW-DF2 force constants of an adsorbate by finite differences in our DFT code, 3 runs (82 atoms): 401 to 1,047 s each on 16 vCPUs (AMD EPYC, Intel Xeon)."]}